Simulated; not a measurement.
{"formula": "C17H14Cl2O3", "space_group": "P-1", "property": "refractive index and optical absorption", "method": {"name": "r²SCAN+rVV10 by independent particles, moved to HSE06's gap, without excitons, local fields, phonons or spin–orbit coupling", "program": "dft", "known_error": "In our tests on three crystals of molecules or rare-gas atoms the refractive index was 6 to 9% too high, partly because their relaxed cells are denser than the measured ones."}, "notes": ["Local fields, which are strong in a molecule or a molecular ion, would lower the index most along its bonds, and can halve the birefringence, though they hardly changed a carbonate's.", "The onsets rest on HSE06's gap, which is too narrow in such crystals, and leave out excitons, which lower a real edge and so take back much of that error, or reverse it. In our two tests, that gap lay 0.3 and 0.4 eV above the measured edge of absorption.", "Coordinates of k are in the reciprocal axes of the conventional cell.", "The remaining notes are on the crystal's structure and ground state.", "In a crystal of molecules, the gap in r²SCAN+rVV10 was typically 35 to 45% narrower than by G₀W₀ in our tests."], "values": {"refractive_index_at_long_wavelengths": 1.93, "electronic_permittivity": 3.71, "refractive_index_at_589_nm": 2.12, "refractive_index_at_589_nm_by_polarisation": {"at 17° from a": 1.64, "at 22° from c": 1.95, "nearly perpendicular to the ac plane": 2.65}, "birefringence_at_long_wavelengths": 0.633, "birefringence_at_589_nm": 1.009, "abbe_number": null, "onset_of_direct_absorption_at_1_per_μm_eV": 2.74, "onset_above_band_gap_eV": 0.02, "onset_of_direct_absorption_at_10_per_μm_eV": 2.78, "direct_absorption_at_589_nm_per_μm": 0, "efficiency_of_an_ideal_solar_cell_0.5_μm_thick_by_direct_absorption_percent": 5.9}, "structure": {"cell": {"a": 3.757, "b": 12.13, "c": 16.697, "alpha": 70.47, "beta": 84.27, "gamma": 86.93}, "sites": [["C", "2i", 0.0149, 0.3255, 0.3124], ["C", "2i", 0.0191, 0.1703, 0.0661], ["C", "2i", 0.0345, 0.3189, 0.3964], ["C", "2i", 0.0536, 0.9605, 0.14], ["C", "2i", 0.1133, 0.4288, 0.2488], ["C", "2i", 0.1378, 0.7438, 0.201], ["C", "2i", 0.1322, 0.0587, 0.0684], ["C", "2i", 0.1453, 0.0231, 0.7884], ["C", "2i", 0.1556, 0.4109, 0.4175], ["C", "2i", 0.1774, 0.8142, 0.8633], ["C", "2i", 0.1867, 0.8479, 0.1383], ["C", "2i", 0.2205, 0.5262, 0.2664], ["C", "2i", 0.2178, 0.6102, 0.9316], ["C", "2i", 0.2439, 0.5139, 0.352], ["C", "2i", 0.2579, 0.9126, 0.7895], ["C", "2i", 0.2896, 0.6356, 0.1918], ["C", "2i", 0.4625, 0.0167, 0.3511], ["H", "2i", 0.0227, 0.2625, 0.7402], ["H", "2i", 0.0725, 0.3986, 0.0564], ["H", "2i", 0.0818, 0.7466, 0.7031], ["H", "2i", 0.084, 0.2439, 0.009], ["H", "2i", 0.0983, 0.4372, 0.1827], ["H", "2i", 0.1786, 0.4032, 0.4831], ["H", "2i", 0.2118, 0.0981, 0.7325], ["H", "2i", 0.2814, 0.0471, 0.0129], ["H", "2i", 0.2991, 0.0279, 0.6194], ["H", "2i", 0.3241, 0.6173, 0.9884], ["H", "2i", 0.3363, 0.5355, 0.9156], ["H", "2i", 0.3466, 0.8466, 0.0807], ["H", "2i", 0.3059, 0.054, 0.3945], ["H", "2i", 0.3036, 0.9537, 0.3367], ["O", "2i", 0.3042, 0.7104, 0.8587], ["O", "2i", 0.4463, 0.8876, 0.7238], ["O", "2i", 0.451, 0.6283, 0.1256], ["Cl", "2i", 0.1014, 0.8075, 0.5217], ["Cl", "2i", 0.3968, 0.6262, 0.3824]], "relaxed_in": "r²SCAN+rVV10", "starting_structure": "a measured one from the Crystallography Open Database"}, "ground_state": {"method": "r²SCAN+rVV10", "program": "dft", "energy_above_hull_meV_per_atom": 257, "magnetic_order": "none"}, "notes_on_the_results": {"notes": ["Every transition is moved up by 0.65 eV, which makes the least direct gap 2.74 eV, as in HSE06. The band gap in HSE06 is 2.72 eV, and without phonons nothing is absorbed between the two.", "The transition across r²SCAN+rVV10's least direct gap, at the zone-boundary point k = (0.5, 0.5, 0), is forbidden or nearly so: its Kane energy 2|p|²/m is under 0.01 eV. The first transition at that point whose mean Kane energy is 1 eV or more lies 0.09 eV higher. But absorption is strong just above that gap, so the transition across the least direct gap doesn't describe the edge.", "Some polarisation reaches 1 per μm at 2.74 eV, and at 2.96 eV all of them do, a spread of 0.21 eV. The first polarisation lies nearly perpendicular to the ac plane and the last at 18° from a, 83° apart.", "Up to 10 eV, the mean ε₂, smoothed by 0.1 eV, has 5 peaks, of which the lowest in energy and the most prominent are 7.7 at 2.9 eV, 1.8 at 4.2 eV, 4.4 at 5.7 eV and 1.3 at 8.1 eV.", "The mean index rises by 0.3532 from 656 to 486 nm, for an Abbe number of 3.2, which doesn't count, since the crystal absorbs at or near those wavelengths.", "Sunlight (AM1.5G) offers 3.8 mA/cm² above the band gap of 2.72 eV, of which a film 500 nm thick on a mirror, with no reflection at its front, absorbs 2.7. With only the radiative loss of a perfect absorber with that gap, a film's efficiency would be 5.9%."]}, "run_times": {"this_property": ["HSE06 single point with band energies (72 atoms, 12 k-points, bands at 5 k-points): 61 s on 32 vCPUs (Intel Xeon).", "r²SCAN+rVV10 single point with independent-particle optics (72 atoms, 32 k-points, 287 bands, k·p interpolation between the k-points): 1.7 min on 16 vCPUs (Intel Xeon).", "r²SCAN+rVV10 single point with independent-particle optics (72 atoms, 32 k-points, 1 k-point for the optics, 93 empty bands): 38 s on 16 vCPUs (AMD EPYC).", "Together these used 70 vCPU-minutes."]}}